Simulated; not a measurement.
{"formula": "Ti5Mn4Fe", "space_group": "P4/mmm", "property": "surface energy and work function", "of": {"face": "(0 0 1)", "terminations": ["Mn, with Ti at 1.52 Å, Mn at 3.04 Å, Ti at 4.53 Å, Mn at 6.05 Å and Ti at 7.61 Å beneath it as cut", "Ti, with Mn at 1.52 Å, Ti at 3.08 Å and Fe at 4.54 Å beneath it as cut"]}, "method": {"name": "r²SCAN on a slab", "program": "dft", "known_error": "In our r²SCAN tests on four faces of Fe and Ni, work functions were 0.25 to 1.0 eV too low, and Fe's mean surface energy matched measurement; other magnets' are untested."}, "notes": ["The slab was started in the crystal's magnetic order, and no other was tried at the face.", "The surface stress is rough: in our test on one face of a metal, it went from 0.8 to 1.9 N/m with the mesh and the thickness.", "The moments are sizes, for each element's outermost atoms, however deep those lie. Each is within a sphere whose radius is about 0.4 of its atom's shortest bond, so a change in that bond at the face changes the value by that alone.", "The cut breaks 44.1 Ti–Mn (2.60 Å), 11.0 Mn–Mn (3.02 Å) and 11.0 Ti–Ti (3.01 Å) bonds per nm², for the two new faces together.", "The slab's two sides differ, so its energy and stress are their means, and any pair of numbers is in the order of the terminations.", "The slab is bare and stoichiometric. A learned potential (PET-OMat) chose its cut and starting positions, from which r²SCAN relaxed it, with its middle held. A reconstruction may have been missed, and no other thickness was tried.", "The remaining notes are on the crystal's structure and ground state.", "r²SCAN puts the magnetic metals Cr, Fe and Co too low in energy beside many of their compounds, so one that has been made can seem unstable, most of all where that element is among its competing phases.", "r²SCAN can give a metal moments that are too large, or that the real one lacks, and can choose the wrong order."], "values": {"mean_surface_energy_J_per_m2": 1.69, "work_function_eV": [3.62, 3.56], "mean_tensile_surface_stress_averaged_over_directions_N_per_m": 2.4, "outer_atoms_move_out_from_slab_middle_A": [{"Mn": 0.23}, {"Ti": -0.22}], "moment_within_spheres_of_topmost_atoms_μB": [{"Mn": 3.95, "Ti": 0.95, "Fe": 1.58}, {"Mn": 0.79, "Ti": 0.49, "Fe": 1.58}], "their_moment_within_spheres_in_the_crystal_μB": [{"Mn": 1.94, "Ti": 0.78, "Fe": 1.55}, {"Mn": 2.17, "Ti": 0.82, "Fe": 1.55}]}, "structure": {"cell": {"a": 3.012, "c": 15.106}, "sites": [["Ti", "1a", 0, 0, 0], ["Ti", "2g", 0, 0, 0.1995], ["Ti", "2g", 0, 0, 0.4031], ["Mn", "2h", 0.5, 0.5, 0.1005], ["Mn", "2h", 0.5, 0.5, 0.3003], ["Fe", "1d", 0.5, 0.5, 0.5]], "relaxed_in": "r²SCAN", "starting_structure": "a calculated one from the Alexandria database", "slab": {"atoms": 10, "thickness_A": 15.1, "surface_cell": {"a": 3.01, "b": 3.01, "gamma": 90.0}}}, "ground_state": {"method": "r²SCAN", "program": "dft", "energy_above_hull_meV_per_atom": 4, "magnetic_order": "ferrimagnetic"}, "notes_on_the_results": {"notes": ["Another cut of this face gives 1.68 J/m², as the mean of its two sides."]}, "run_times": {"this_property": ["The learned potential PET-OMat, first guess at the structure, which DFT may not use (10 atoms): 10 s on 4 vCPUs (AMD EPYC).", "The learned potential PET-OMat, screening and relaxations of candidate slabs, 3 runs (at most 96 atoms): from 34 s (1 face) to 2.4 min (15 faces) on 16 vCPUs (AMD EPYC), summing to 3.9 min.", "r²SCAN relaxation in a fixed cell, 4 runs (spin-polarised, cell with vacuum): from 39 s (10 atoms, 144 k-points, 6 steps) to 4.0 min (40 atoms, 36 k-points, 7 steps) on 16 vCPUs, summing to 7.7 min.", "r²SCAN single point, 7 runs (spin-polarised): from 31 s (10 atoms, 324 k-points, cell with vacuum) to 7.0 min (40 atoms, 72 k-points, cell with vacuum) on 16 vCPUs (Intel Xeon), summing to 15 min.", "Together these used 7.0 vCPU-hours.", "These runs were for 4 cuts of its faces together."]}}